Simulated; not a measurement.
{"formula": "IrI3", "space_group": "C2/m", "property": "effective masses", "method": {"name": "r²SCAN+rVV10 without spin–orbit coupling or phonons, as the bare bands' conductivity masses, averaged over each edge's carriers at 300 K", "program": "The DFT code and BoltzTraP2 26.3.1", "known_error": "In our tests against HSE06 with spin–orbit coupling, r²SCAN's mean masses were 8% off for the electrons of 12 semiconductors and 13% off for the holes of nine, which were mostly too light."}, "notes": ["The layers lie in the ab plane.", "A carrier's mass is the harmonic mean over directions.", "The distance to the next band is the least at one k-point, among the states within 0.1 eV of the edge.", "Spin–orbit coupling on its heavy atoms can change the masses markedly.", "Coordinates of k are in the reciprocal axes of the conventional cell.", "The remaining notes are on the crystal's structure and ground state.", "In our tests on compounds of Rh, Ir, Pd, Pt or Au with oxygen or a halogen, the gap in r²SCAN+rVV10 was typically 30 to 50% narrower than HSE06's, which may itself be too wide."], "caution": "Some of these results are doubtful; see the notes after them.", "values": {"electron_mass_mₑ": 1.7, "electron_masses_by_direction_mₑ": {"at 8° from [101]": 1.0, "at 8° from [10−1]": 1.9, "along b": 3.2}, "electron_mass_within_layers_mₑ": 2.1, "electron_density_of_states_mass_mₑ": 5.0, "effective_density_of_conduction_states_at_300_K_per_cm3": 2.8e+20, "conduction_bottom_at": "Γ", "distance_to_the_next_conduction_band_eV": 0.03, "hole_mass_mₑ": 1.5, "hole_masses_by_direction_mₑ": {"along a": 1.1, "along b": 1.6, "normal to the ab plane": 2.1}, "hole_mass_within_layers_mₑ": 1.3, "hole_density_of_states_mass_mₑ": 1.6, "effective_density_of_valence_states_at_300_K_per_cm3": 5.2e+19, "valence_top_at": "zone-boundary point k = (0, 1, 0)", "distance_to_the_next_valence_band_eV": 0.17}, "structure": {"cell": {"a": 6.824, "b": 11.822, "c": 6.833, "beta": 108.02}, "sites": [["Ir", "4g", 0, 0.1666, 0], ["I", "4i", 0.2184, 0, 0.232], ["I", "8j", 0.247, 0.3238, 0.2296]], "relaxed_in": "r²SCAN+rVV10", "starting_structure": "a calculated one from the Materials Project"}, "ground_state": {"method": "r²SCAN+rVV10", "program": "dft", "energy_above_hull_meV_per_atom": 0, "magnetic_order": "none"}, "notes_on_the_results": {"notes": ["HSE06 puts the conduction bottom near k = (0.18, 1, 0.37), so the electrons' masses may differ from these.", "With spin–orbit coupling the conduction bottom is at a point near k = (0.28, 0, 0.18), so the electrons' masses may differ from these."]}, "run_times": {"this_property": ["r²SCAN+rVV10 single point with band energies, 6 runs (8 atoms, 36 k-points): from 5 s (bands at 69 k-points) to 22 s (bands at 320 k-points) on 16 vCPUs, summing to 81 s.", "BoltzTraP2, band interpolation and Boltzmann transport (8 atoms, 6 bands, 649 irreducible k-points): 32 s on 4 vCPUs (AMD EPYC).", "Together these used 24 vCPU-minutes."]}}